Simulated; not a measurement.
{"formula": "NbVSe4", "space_group": "P2/m", "property": "Bader charges", "method": {"name": "r²SCAN+rVV10, with Bader's analysis of the density", "program": "our DFT code", "known_error": "In our tests on over 100 crystals, our DFT code's and VASP's mean charges of an element differed by 0.01 e in the median, and by about 0.3 e at most, in perchlorates, where our DFT code's match a calculation with all the electrons."}, "notes": ["A Bader charge is not an oxidation state: in a salt it's usually smaller, and in an alloy it also counts how the atoms share the space.", "Our own script averages the atoms' charges, and gives any maximum of the density on a bond between two like atoms of a non-metal or metalloid to those atoms.", "Electrons between the atoms, as in an electride, count as an atom's unless the density has a maximum there.", "The remaining notes are on the crystal's structure and ground state.", "Without a U, r²SCAN+rVV10 can turn an insulating sulfide or selenide with moments into a metal, as r²SCAN did GaV₄S₈ in our tests, though most such metals had no gap in HSE06 either.", "r²SCAN+rVV10 can give a metal moments that are too large, or that the real one lacks, and can choose the wrong order."], "caution": "The crystal's structure or ground state is in some doubt; see the notes after the results.", "structure": {"cell": {"a": 6.01, "b": 3.447, "c": 6.685, "beta": 107.27}, "sites": [["Nb", "1a", 0, 0, 0], ["V", "1e", 0.5, 0.5, 0], ["Se", "2m", 0.2588, 0, 0.7534], ["Se", "2n", 0.2564, 0.5, 0.2533]], "relaxed_in": "r²SCAN+rVV10", "starting_structure": "a calculated one from the Alexandria database"}, "values": {"mean_charges_e": {"Nb": 1.68, "V": 1.37, "Se": -0.76}, "mean_basin_volumes_Å3": {"Nb": 13.0, "V": 10.0, "Se": 27.3}}, "ground_state": {"method": "r²SCAN+rVV10", "program": "our DFT code", "energy_above_hull_meV_per_atom": 34, "magnetic_order": "antiferromagnetic"}, "notes_on_the_results": {"notes": ["The remaining notes are on the crystal's structure and ground state.", "In its magnetic order, a distortion shifts atoms by up to 0.01 Å, which is averaged out in the structure that is given."]}, "run_times": {"this_property": ["Our DFT code, r²SCAN+rVV10 single point with Bader charges (24 atoms, 192 k-points, spin-polarised): 2.3 min on 16 vCPUs (AMD EPYC)."]}}